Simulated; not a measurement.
{"formula": "ThZrGe2O8", "space_group": "I-4m2", "property": "spin–orbit splittings at the band edges", "method": {"name": "r²SCAN with spin–orbit coupling", "program": "dft", "known_error": "In our tests on 11 semiconductors with no atom heavier than tellurium, r²SCAN's split-off energies were typically 5% under the measured ones (in Carrier and Wei, arXiv:cond-mat/0403409), while its gaps are usually too narrow, and its spin splittings have had only one test against measurement (Sakano et al., arXiv:1205.3005)."}, "notes": ["The bands, and so the gap, were made self-consistent with spin–orbit coupling, with no atom moved.", "Coordinates of k are in the reciprocal axes of the conventional cell.", "The remaining notes are on the crystal's structure and ground state.", "The gap in r²SCAN is typically 20 to 30% too narrow, by our tests.", "With spin–orbit coupling a gap in r²SCAN is usually too narrow, so it needn't be nearer the real one than the gap without."], "values": {"r²SCAN_gap_without_the_coupling_eV": 4.49, "r²SCAN_gap_with_the_coupling_eV": 4.23, "valence_top_at": "zone-boundary point k = (1, 0, 0)", "conduction_bottom_at": "Γ", "valence_spin_splitting_meV": 0, "valence_spin_splitting_coefficient_α_eV_Å": "under 0.05", "conduction_spin_splitting_meV": 0, "conduction_spin_splitting_coefficient_α_eV_Å": "under 0.05"}, "structure": {"cell": {"a": 7.009, "c": 6.386}, "sites": [["Th", "2a", 0, 0, 0], ["Zr", "2c", 0, 0.5, 0.25], ["Ge", "2b", 0, 0, 0.5], ["Ge", "2d", 0, 0.5, 0.75], ["O", "8i", 0.1937, 0, 0.6759], ["O", "8i", 0.3246, 0, 0.0561]], "relaxed_in": "r²SCAN", "starting_structure": "a calculated one from the Alexandria database"}, "ground_state": {"method": "r²SCAN", "program": "dft", "energy_above_hull_meV_per_atom": 58, "magnetic_order": "none"}, "notes_on_the_results": {"notes": ["Without the coupling, the valence edge at the zone-boundary point k = (1, 0, 0) has three levels within 816 meV. With it, the second pair of levels there lies 346 meV lower than the first, and the third 1.20 eV lower. The closest fit to one threefold level has a split-off energy of 691 meV. That doesn't count as a value, since levels so far apart may be unrelated, and fit by chance.", "Without the coupling, the conduction edge isn't a threefold level that lies clear of the other bands, so it gets no split-off energy.", "Spins at the valence edge: the band's two branches lie within 1 meV of each other. Near the zone-boundary point k = (1, 0, 0) they have no splitting that is linear in k, or one with a coefficient under 0.05 eV Å.", "Spins at the conduction edge: the band's two branches lie within 1 meV of each other. Near Γ they have no splitting that is linear in k, or one with a coefficient under 0.05 eV Å. The fit gives about 0.023, which is too small to be resolved here."]}, "run_times": {"this_property": ["r²SCAN+SOC single point with band energies (12 atoms, 4×4×4 k-mesh, with a search for the band edges over many further k-points): 24 s on 16 vCPUs (Intel Xeon)."]}}